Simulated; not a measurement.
{"step": "SiH3Cl* → SiH3* + Cl*", "covered_by": "Cl*, 14 in the cell, or 10.3 a nm²", "face": "C54-TiSi₂(111)", "about": "Part of a network of reactions for the thermal atomic layer deposition of TiSi2 on itself. The slab was cut from the crystal at rev-vdW-DF2's lattice (a = 4.805, b = 8.267, c = 8.541 Å), and is 6.9 Å thick, with its lowest 42% of atoms held and Si outermost. In rev-vdW-DF2 it had the lowest surface energy of 26 endings of 9 low-index faces that aren't polar, each in its smallest cell, at chemical potentials midway between those of the film's equilibria with its two neighbouring solids. In rev-vdW-DF2's tests of this slab with Cl, CO and an adatom, a finer k-mesh than the energies' moved an energy of adsorption by up to 0.01 eV (1.1%), a wider cell (where the site was the same) by 0.006 eV (0.5%), and more held layers by 0.04 eV (3.5%), where the percentages are of those energies' mean size. The film is taken to be this form of the crystal, though it may grow in another, or be amorphous.", "method": "Plane-wave PAW DFT in our DFT code. rev-vdW-DF2 made the structures and vibrations, from starts that learned potentials proposed, and r²SCAN+rVV10, optB88-vdW and RPBE are single points on those structures. optB88-vdW is close kin to rev-vdW-DF2, so their agreement shows little. RPBE has no dispersion, so it binds large fragments too weakly, to the slab and to each other. A star marks what is adsorbed. Energies are electronic, with no zero-point energy unless they say so. PET-MAD ran with D3 dispersion. The slab is Ti24Si48, with its lowest 30 atoms held, in a cell of 1.36 nm² by 25 Å, with a dipole correction. Its k-mesh is 2×2 shifted for structures and 3×3 for energies, which are extrapolated from a Gaussian smearing of 0.2 eV. Each energy had a search for lower electronic states. rev-vdW-DF2's also tested for a magnet, and the other methods have spin only where it found one. In a bond or a structure the slab's atoms are marked (s) and the layer's (l), and z is from the slab's highest atom under the layer alone. Atoms count as bonded within 1.22 times the sum of their covalent radii plus 0.1 Å, and hollows of different stacking aren't told apart. Wavenumbers are with the slab held still, so by the reduced mass the stretch of a bond to one of its atoms is too low, by up to about half where that atom is much the lighter. The layer is held still too, so the stretch of a heavy atom's bond to one of its light atoms can be several times too low. The layer's copies are spectators, and whatever the equation names is added to them. Every structure has that same count, which stay whole on the slab but are arranged anew, and its energy is taken against the layer alone, as its own search arranged it, which needn't be the lowest way. What is added can squeeze the spectators into the rest of a small cell, which can cost more than on a wide face at this coverage. Only a metal atom that is added, bare or in a complex, may bond to spectators, and not if one of its ligands is their like. Any other bond to one counts as another species, and so as another step. Whether such a layer would form, or last at a process's temperature, isn't tested here. Each reactant and product is at its lowest found, in a cell of its own with the whole layer. But SiH3Cl* was sought by landing the free molecule, so a lower form may lie behind a barrier. A path may pass through such a form, and the values still count from the given one.", "the_layer_alone_in_rev-vdW-DF2": {"copies_by_their_bonds": {"Cl to 1 Si and 1 Ti": 6, "Cl to 1 Si": 6, "Cl to 1 Si and 2 Ti": 2}, "it_rebuilds_the_face": "It moves atoms of the slab by up to about 1.6 Å."}, "search": "The learned potential PET-MAD began 36 scans and 80 guesses with the bonds half made, tried tops in 144 further arrangements of the spectators, and refined the lowest. DFT tried 1 of its lowest paths, and a lower one may exist. Moves between sites, of the spectators too, are taken to be faster than the step.", "known_errors": ["Against 15 barriers of small molecules on Ru, Rh, Ir and NiAl, derived from measurements (three are those of functionals that match molecular beams, one of them RPBE), the mean absolute error was 0.41 eV (46% of the mean size) in rev-vdW-DF2, 0.50 (55%) in r²SCAN+rVV10, 0.35 (39%) in optB88-vdW and 0.16 (18%) in RPBE. On average rev-vdW-DF2 put the 7 from the gas 0.56 eV (77%) too low, the 5 splittings on the surface 0.29 eV (31%) too low and the 3 recombinations 0.28 eV (22%) too high. In rev-vdW-DF2, 29 differences between them of over 0.2 eV (0.87 on average) were 58% off, and 86% had the right sign. So rev-vdW-DF2 missed our pass mark (0.2 eV and 25%, with differences under 50% off and 85% right in sign). RPBE met it. Trends between faces are barely tested. No measured case had a halogen, a precursor or a large ligand, or was on Mo or a silicide.", "That check is of clean faces. Among spectators only two values were checked, water's binding among O on Ru and CO's barrier to burning among O on Rh (with 0.44 of a layer, against the measured 0.5), and the mean absolute error was 0.18 eV (20% of the mean size) in rev-vdW-DF2, 0.33 (37%) in r²SCAN+rVV10, 0.18 (21%) in optB88-vdW and 0.27 (30%) in RPBE. These are too few for a pass.", "A lower arrangement may exist. A fragment that is no step's reactant has seldom had such a start.", "Of 161 random states and tops on covered faces, a search twice as long from another seed found one lower by over 0.1 eV for 29 (18%), by 1.12 eV at most, and only a higher one for 25. It found one for 1 of the 2 that had none.", "In 14 random cases with no spin in the narrower cells, VASP's r²SCAN+rVV10 gave the saddles' heights over their two ends within 0.008 eV of this program's on average (1.0% of their mean size), and 0.04 eV at worst."], "outcome": "The top is a saddle that was converged on DFT's forces, with a negative curvature along its mode. DFT relaxations from its two sides gave the structures before and after it. Those could stop at 0.05 eV/Å, so either may be a shelf and no true minimum.", "top_above_the_reactants_eV": {"covered": {"r²SCAN+rVV10": 2.45, "optB88-vdW": 2.6, "RPBE": 3.22}}, "top_above_the_free_molecule_eV": {"covered": {"r²SCAN+rVV10": 2.1, "optB88-vdW": 2.12, "RPBE": 3.43, "signs": "agree"}, "clean": {"rev-vdW-DF2": -0.07, "r²SCAN+rVV10": -0.06, "optB88-vdW": 0.02, "RPBE": 0.63}}, "top_above_the_products_eV": {"covered": {"r²SCAN+rVV10": 1.77, "optB88-vdW": 1.74, "RPBE": 1.59}, "clean": {"rev-vdW-DF2": 0.59, "r²SCAN+rVV10": 0.62, "optB88-vdW": 0.63, "RPBE": 0.59}}, "reaction_energy_eV": {"covered": {"r²SCAN+rVV10": 0.68, "optB88-vdW": 0.86, "RPBE": 1.63, "signs": "agree"}}, "rise_of_the_top_from_the_clean_face_eV": {"r²SCAN+rVV10": 2.16, "optB88-vdW": 2.1, "RPBE": 2.8, "signs": "agree"}, "rates": {"about": "By transition-state theory, at kT/h over the highest in free energy of the top and the two sides, with no tunnelling, diffusion or count of equivalent paths. Where two fragments meet, a constant is per site, and is to be multiplied by both coverages. The adsorbate's atoms vibrate harmonically on a rigid slab, with imaginary modes and those under 50 cm⁻¹ raised to that, which understates the entropy of what is loosely bound. They leave out the layer's own vibrations and the entropy of its arrangements.", "°C": [200, 300, 400], "forward": {"rev-vdW-DF2_zero_point_change_to_the_top_eV": -0.02, "rev-vdW-DF2_prefactor_over_the_top_at_300_°C_per_s": "3.0e+10", "log10_rate_constant_per_s": {"rev-vdW-DF2": [-14.6, -10.2, -7.2], "r²SCAN+rVV10": [-15.4, -10.9, -7.8], "optB88-vdW": [-17.0, -12.2, -8.9], "RPBE": [-23.6, -17.7, -13.5], "range": [9.0, 7.5, 6.3], "range_without_RPBE": [2.4, 2.0, 1.7]}}, "backward": {"rev-vdW-DF2_zero_point_change_to_the_top_eV": -0.01, "rev-vdW-DF2_prefactor_over_the_top_at_300_°C_per_s": "1.4e+12", "log10_rate_constant_per_s": {"rev-vdW-DF2": [-5.0, -2.0, 0.1], "r²SCAN+rVV10": [-6.5, -3.3, -1.0], "optB88-vdW": [-6.2, -3.0, -0.8], "RPBE": [-4.7, -1.7, 0.3], "range": [1.8, 1.6, 1.3], "range_without_RPBE": [1.5, 1.3, 1.1]}}, "from_the_gas": {"about": "Of an ideal gas that is trapped at every collision, and then either leaves or takes this step, on 15 sites a nm². It assumes a free way to where the path begins, which may be a ready hole in the layer, so the real chance may be orders of magnitude lower.", "collisions_per_site_and_s_at_10_Pa": [9900.0, 9000.0, 8300.0], "log10_chance_per_collision_if_the_way_in_is_free": {"rev-vdW-DF2": [-26.3, -22.4, -19.7], "r²SCAN+rVV10": [-27.2, -23.1, -20.3], "optB88-vdW": [-27.5, -23.4, -20.5], "RPBE": [-41.4, -34.9, -30.3], "range": [15.1, 12.5, 10.6], "range_without_RPBE": [1.2, 1.0, 0.8]}}}, "in_rev-vdW-DF2": {"apart": {"SiH3Cl*": "it lies clear of the slab", "Cl*": "Cl to 1 Si and 1 Ti", "SiH3*": "Si to 1 Si"}, "along_the_path": {"before": {"eV_against_the_top_on_the_structures_mesh": -1.24, "bonded": "it lies clear of the slab"}, "top": {"eV_against_the_top_on_the_structures_mesh": 0.0, "parting_Si1–Cl5_Å": 2.58, "bonded": "Si to 2 Si and 1 Ti; H to 1 Ti; Cl to 1 Si"}, "after": {"eV_against_the_top_on_the_structures_mesh": -0.39, "parting_Si1–Cl5_Å": 3.45, "bonded": "Si to 1 Si and 1 Ti; H to 1 Ti; Cl to 1 Si"}}, "at_the_top": {"bonds_to_the_slab_Å": {"Si1–Si(s)": [2.53, 2.87], "Si1–Ti(s)": [2.63], "H3–Ti(s)": [1.81], "Cl5–Si(s)": [2.29]}, "own_bonds_Å": {"Si1–H2": 1.49, "Si1–H3": 1.65, "Si1–H4": 1.48, "Si1–Cl5": 2.58}, "bader_charge_e": -0.49, "bader_charges_e": {"Si1": 1.91, "H2": -0.61, "H3": -0.56, "H4": -0.6, "Cl5": -0.64}, "work_function_eV": {"the_layer_alone": 5.46, "with_it": 5.36}, "wavenumbers_cm-1": "134i 101 153 206 211 244 463 504 558 741 954 1248 1452 2192 2211", "to_the_nearest_spectators_Å": ["H4–Cl(l) 2.44", "Cl5–Cl(l) 3.17", "Si1–Cl(l) 3.30"], "structure_Å": "Si1 0.00 0.00 0.66; H2 0.67 0.65 1.81; H3 -0.78 1.36 0.16; H4 0.08 -1.45 0.95; Cl5 -2.34 -0.45 1.64; Ti(s) -0.63 1.14 -1.63; Si(s) 1.25 -0.46 -1.50; Si(s) -2.57 -0.12 -0.61; Cl(l) 1.83 -3.11 0.61; Cl(l) -2.79 2.69 1.67; Cl(l) -1.40 -2.86 -0.21"}}, "notes": ["In RPBE the reactant lies above the free molecule at this structure, so barriers and rates from that state mean little there."], "notes_on_the_results": {"doubts": ["SiH3Cl*, with the layer, moves an atom of the slab by about 1.91 Å, so it doesn't simply lie on the face as that was cut.", "In rev-vdW-DF2 1 of 5 starts of SiH3Cl* didn't stay as they were. The lowest of those moved an atom of the surface by 2.3 Å, 0.66 eV above the given state.", "Cl*, with the layer, moves an atom of the slab by about 2.07 Å, so it doesn't simply lie on the face as that was cut.", "SiH3*, with the layer, moves an atom of the slab by about 2.11 Å, so it doesn't simply lie on the face as that was cut.", "The top, with the layer, moves an atom of the slab by about 2.09 Å, so it doesn't simply lie on the face as that was cut."]}, "run_times": ["a search for a fragment's layers with the learned potential PET-MAD (96 atoms): 2,036 s on 16 vCPUs (AMD EPYC).", "anneals by molecular dynamics, and relaxations with a learned potential, and not DFT (86 atoms): 77 s on one shared H100.", "relaxations with a learned potential, and not DFT (86 atoms): 2 s on one shared H100.", "rev-vdW-DF2 relaxation of a slab in our DFT code, 5 runs (86 atoms): 74 to 149 s each on 16 vCPUs (AMD EPYC).", "rev-vdW-DF2 single point on a slab in our DFT code, with a search for lower electronic states, 4 runs (86 to 91 atoms): 26 to 348 s each on 16 vCPUs (AMD EPYC, Intel Xeon).", "a search for a fragment's poses with the learned potential PET-MAD (77 atoms): 206 s on 16 vCPUs (AMD EPYC).", "a search for a step's saddles with the learned potential PET-MAD, 2 runs (77 to 91 atoms): 1,537 to 2,191 s each on 16 vCPUs (AMD EPYC).", "a search for a fragment's poses among spectators with the learned potential PET-MAD (91 atoms): 483 s on 16 vCPUs (AMD EPYC).", "rev-vdW-DF2 search for a saddle and its ends in our DFT code, with the learned potential PET-MAD choosing the steps (91 atoms): 1,857 s on 16 vCPUs (Intel Xeon).", "r²SCAN+rVV10 single point on a slab in our DFT code, with a search for lower electronic states, 2 runs (86 to 91 atoms): 192 to 419 s each on 16 vCPUs (AMD EPYC, Intel Xeon).", "optB88-vdW single point on a slab in our DFT code, with a search for lower electronic states, 2 runs (86 to 91 atoms): 93 to 283 s each on 16 vCPUs (Intel Xeon).", "RPBE single point on a slab in our DFT code, with a search for lower electronic states, 2 runs (86 to 91 atoms): 42 to 89 s each on 16 vCPUs (AMD EPYC, Intel Xeon).", "rev-vdW-DF2 force constants of an adsorbate by finite differences in our DFT code (91 atoms): 488 s on 16 vCPUs (AMD EPYC)."]}